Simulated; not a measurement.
{"formula": "Ni3Al", "space_group": "Pm-3m", "property": "relaxed structure and ground state", "method": {"name": "LAK", "program": "VASP 6.6.1", "in_general": "The crystal is relaxed with density functional theory in VASP, a plane-wave PAW code, using LAK, a meta-GGA functional, with spin. DFT starts from a learned potential's guess (PET-MAD or PET-OMat) where that lies near the starting structure, and from the starting structure too where the guess goes far. A few collinear magnetic orders are tried wherever a moment survives, and the relaxation keeps the starting symmetry unless such an order lowers it. All this is at 0 K, for perfectly ordered crystals, without zero-point energy, spin–orbit coupling, a Hubbard U or long-range dispersion forces. VASP gives the energies, forces and stresses, and our own optimiser moves the atoms and the cell, with the stress corrected for the finite cutoff."}, "structure": {"cell": {"a": 3.584}, "sites": [["Ni", "3c", 0, 0.5, 0.5], ["Al", "1a", 0, 0, 0]], "relaxed_in": "LAK", "starting_structure": "a calculated one from the Materials Project", "before_relaxation": {"space_group": "Pm-3m", "cell": {"a": 3.523}, "sites": [["Ni", "3c", 0, 0.5, 0.5], ["Al", "1a", 0, 0, 0]]}}, "values": {"volume_Å3_per_atom": 11.51, "density_g_per_cm3": 7.33, "formation_energy_eV_per_atom": -0.349, "band_gap_eV": 0.0, "magnetic_order": "ferromagnetic", "net_spin_moment_μB_per_formula_unit": 1.09, "largest_atomic_spin_moment_μB": 0.49}, "notes_on_the_results": {"notes": ["Relaxed Ni₃Al: space group Pm-3m, 4 atoms in the primitive cell, 11.51 Å³ per atom, 7.33 g/cm³", "Neighbours: Ni has 8 Ni at 2.53 Å and 4 Al at 2.53 Å [cuboctahedron]. Al has 12 Ni at 2.53 Å [cuboctahedron]. The shortest Al–Al distance is 3.58 Å.", "Formation energy: −0.349 eV per atom, from ferromagnetic fcc Ni (space group Fm-3m) and fcc Al (space group Fm-3m).", "Magnetism: ferromagnetic, with a net moment of 1.09 μB per formula unit (μ₀M = 0.276 T). The moments within atomic spheres, whose radii are about 0.4 of each atom's shortest bond and so grow with it, are Ni 0.49, Al −0.06 μB.", "This is the lowest state found from eight collinear starts. On the structure relaxed from parallel spins, rougher runs with fewer k-points give the states these energies in meV per Ni, by the share of Ni–Ni pairs that are opposed: parallel, 0; 1/4 at 2.53 Å and half at 3.58 Å, +32; half at 2.53 Å and all at 3.58 Å (0.2 μB on Ni), +41; 1/3 at 2.53 Å and 1/3 at 3.58 Å (0.4 μB on Ni), +54. An order that turns over less often, as with two layers up and two down, or unevenly, as with one spin in four, lies closer to parallel spins, at +32 meV per Ni in the rougher runs, but isn't counted as the best other state. The list leaves out further states, from +57 up.", "Band gap (LAK): none, so it is a metal. The density of states at the Fermi level, averaged over about 0.1 eV, is 0.37 per eV per atom. Its spin polarisation is 38%, in favour of the minority spin."]}, "run_times": {"this_calculation": ["VASP, LAK single point, 11 runs (light settings): from 31 s (4 atoms, 5×5×5 k-mesh, spin-polarised) to 13 min (8 atoms, 7×7×7 k-mesh, spin-polarised) on 4 vCPUs, summing to 49 min.", "VASP, LAK single point, 3 runs (spin-polarised): from 8.9 min (16 atoms, 256 k-points, light settings) to 30 min (8 atoms, 8×8×8 k-mesh) on 16 vCPUs (AMD EPYC), summing to 53 min.", "The learned potential PET-OMat, finite-difference Hessian to precondition DFT's relaxation, 6 runs: from 6 s (4 atoms) to 11 s (8 atoms) on 4 vCPUs, summing to 49 s.", "VASP, LAK relaxation (4 atoms, 500 k-points, spin-polarised, 4 steps): 4.1 min on 4 vCPUs (AMD EPYC).", "VASP, LAK relaxation, 5 runs (spin-polarised): from 3.7 min (4 atoms, 2,916 k-points, 3 steps) to 3.3 h (8 atoms, 8×8×8 k-mesh, 11 steps) on 16 vCPUs, summing to 7.6 h.", "VASP, LAK single point with band energies (4 atoms, 2,916 k-points, bands at 118 k-points, spin-polarised): 3.3 min on 16 vCPUs (AMD EPYC).", "Together these used 140 vCPU-hours."]}}